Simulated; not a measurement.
{"property": "hyperfine couplings of a paramagnetic defect, as ESR and ENDOR would see them", "host": "tetragonal SrTiO₃", "formula": "SrTiO3", "defect": "Tc on a site of Ti", "symbol": "Tc_Ti", "charge": 1, "spin_S": "1", "method": "Every coupling is calculated by DFT, and not measured, in the plane-wave PAW program VASP 6.6.1 (a patched build), with the tensors as in Szász, Hornos, Marsman and Gali (Phys. Rev. B 88, 075202). Each is under its method's name: the screened hybrid HSE06; DD-PBE0, an unscreened hybrid with a share of 1/ε∞ = 0.177 of exact exchange (with ε∞ from r²SCAN in our DFT code); the meta-GGA r²SCAN; or the GGA PBEsol. With less exact exchange a trapped carrier tends to spread further. The cell has 130 sites, on r²SCAN's lattice from our DFT code, with the Γ point alone, a cutoff of 400 eV and the PAW files O, Sr_sv_GW, Tc_sv_GW and Ti_sv. The starting structure and the spin came from an earlier search over sites, shapes and spins, in r²SCAN and HSE06 in our DFT code. HSE06 relaxed it at that spin, aiming at forces under 0.05 eV/Å. Each method was then made self-consistent at that one structure and spin, from HSE06's orbitals. The contact term includes VASP's perturbative term for the core's polarisation at O, Tc and Ti, which VASP finds with a GGA's potential in every method. No zero-field splitting is given, since this method can't give one for spins on heavier atoms or on separate anions. The calculation is scalar-relativistic, with no spin–orbit coupling, and so has no g shift and no orbital term. It has no vibrations either. Nuclear spins, moments and abundances are from EasySpin's table, after Stone (IAEA INDC(NDS)-0658 and 0650).", "lab_check": "For transition-metal guests' own nuclei, the method missed its check against 28 measured couplings: HSE06's median error in a coupling's size was 39%, with 8 within 30%. DD-PBE0's was 39%, r²SCAN's 51% and PBEsol's 48%. Even the 16 d³ and d⁵ ions of V to Fe, which have little orbital moment, were all too small in size in HSE06, by 30 to 57%. The 5 d⁷ and d⁸ ions of Co, Ni and Cu, whose orbital term is left out, were all too large, by 15 to 216%. For nuclei other than transition-metal guests' own, the method passed its check against 73 measured couplings of 45 centres: HSE06's median error in a coupling's size was 7%, with 65 within 30%. DD-PBE0's was 7%, r²SCAN's 10% and PBEsol's 19%. HSE06's median error in 16 measured quadrupole couplings' sizes was 8%, and 58 of 71 centres had the point group of their source's model. Signs weren't checked, and many of the measured values were read from abstracts or from others' tables. Another 8 measured centres have no finished calculation.", "known_error": "In tests in HSE06 on a few centres, the largest coupling of the atom with the most spin changed by up to 7% in a cell twice as large (5 centres, in SiC, AlN, Si₃N₄ and HfO₂), by up to 3% with a higher cutoff and finer grids (9 centres), and by under 1% when relaxed further (10). In the first two of those tests, weaker couplings changed by up to 11% and 6%. All of those were at the Γ point. For five more centres in smaller cells of InGaZnO₄, In₂O₃ and ZnO, three of them at a mean-value point, the higher cutoff and finer grids changed none by over 4%. In narrower gaps the spin reaches further, and the errors are larger: for Se⁺ in Si, in PBEsol, 512 sites on a mesh changed the nearest Si's coupling by about 20%, and a weaker one by over a factor of two. Each PAW file was tested on a few small radicals or free ions, against all-electron X2C in PySCF in the same functional, with the coupling's operator by our own code. Each isotope below has VASP's error in a for the worst test with s-like spin, and for the worst with pure p or d spin, whose a comes from polarisation alone, where there was such a test. Those errors are percentages of the all-electron HSE06 value, and a positive one lies on the side away from zero. With p or d spin, much of r²SCAN's and PBEsol's difference from HSE06 in a is this error in the core's treatment, so b and the atoms' spins compare the functionals more fairly. The field gradients weren't tested in that way. Quadrupole couplings of B, Zn, Ga, Ge and In may be somewhat off. Searching 47 defects again, with three times the random moves, found a state that was over 0.1 eV lower at 5 of their 154 stable charges (3%), all in oxides.", "definitions": "Couplings are for H = S·A·I, with the state's whole spin S, and include the sign of the isotope's magnetic moment. The isotropic part a is the contact term. The axial part b is half of the dipolar principal value of largest size, so an axial tensor has a + 2b along its axis and a − b across it. At g = 2, 28.0 MHz splits a line by 1 mT. Vzz is the electric field gradient's principal value of largest size, and η is |Vxx − Vyy|/|Vzz|. In the methods other than HSE06, b and Vzz are from the principal values whose axes lie nearest to HSE06's. An atom's spin is the net spin, in electrons, of all the space that is nearer to it than to any other atom, so a vacancy's is shared among its neighbours. The parts by angular momentum are those within its PAW sphere, which misses much of a diffuse orbital and can take in some of a neighbour's. Places are in Å from the defect's middle. They and the axes are in the Cartesian frame of the primitive cell below. A small v is a vacancy.", "notes": ["Spin lies in the d shell of Tc. Except in high-spin d⁵ and octahedral d³, the missing orbital term can change its couplings by up to a factor of three, or even their sign.", "In the search for starts, HSE06's perfect cell of this host gained energy by distorting, so some of the distortion here may be the host's own."], "structure_in_HSE06": {"in_words": "One Tc lies on a 6-fold site of Ti, with 6 O at 1.89 to 2.01 Å.", "atoms_as_element_x_y_z_spin": ["Tc 0.00 0.00 0.00 1.45", "O 1.27 1.40 -0.03 0.07", "O 1.37 -1.31 0.06 0.07", "O -1.44 1.28 -0.01 0.06", "O -1.33 -1.41 0.08 0.06", "O -0.03 -0.07 -1.96 0.11", "O 0.00 0.07 2.00 0.07", "Sr -2.75 0.00 1.95 0.00", "Sr -2.74 0.01 -2.00 0.00", "Sr 0.01 2.78 1.95 0.00", "Sr 0.03 -2.79 1.95 0.00", "Sr 0.03 -2.77 -1.99 0.00", "Sr 2.80 -0.01 1.95 0.00", "Sr 0.02 2.77 -2.00 0.00", "Sr 2.79 0.01 -1.99 0.00"]}, "spin_on_all_atoms_by_element": {"HSE06": {"O": 0.48, "Sr": 0.01, "Tc": 1.45, "Ti": 0.06}, "DD-PBE0": {"O": 0.5, "Sr": 0.01, "Tc": 1.41, "Ti": 0.08}, "r²SCAN": {"O": 0.49, "Sr": 0.01, "Tc": 1.38, "Ti": 0.12}, "PBEsol": {"O": 0.57, "Sr": 0.02, "Tc": 1.2, "Ti": 0.21}}, "isotopes": {"⁹⁹Tc": {"I": "9/2", "γ/2π_MHz/T": 9.629, "Q_barn": -0.129, "natural_abundance_percent": 0.0, "tests_on_radicals": {"with pure d spin": {"all_electron_a_in_HSE06_MHz": -621, "VASP's_error_percent": {"HSE06": 1, "r²SCAN": 2, "PBEsol": 0}}}}, "¹⁷O": {"I": "5/2", "γ/2π_MHz/T": -5.774, "Q_barn": -0.0256, "natural_abundance_percent": 0.038, "tests_on_radicals": {"with s-like spin": {"all_electron_a_in_HSE06_MHz": -275, "VASP's_error_percent": {"HSE06": 3, "r²SCAN": 15, "PBEsol": 6}}, "with pure p spin": {"all_electron_a_in_HSE06_MHz": -58.8, "VASP's_error_percent": {"HSE06": 5, "r²SCAN": 69, "PBEsol": 19}}, "VASP's_error_in_b_in_HSE06_percent": 2}}, "⁴⁷Ti": {"I": "5/2", "γ/2π_MHz/T": -2.404, "Q_barn": 0.302, "natural_abundance_percent": 7.44, "tests_on_radicals": {"with pure d spin": {"all_electron_a_in_HSE06_MHz": 54.8, "VASP's_error_percent": {"HSE06": 21, "r²SCAN": -7}}, "with s-like spin": {"all_electron_a_in_HSE06_MHz": -40.1, "VASP's_error_percent": {"HSE06": -18, "r²SCAN": 28, "PBEsol": -20}}, "VASP's_error_in_b_in_HSE06_percent": 6}}}, "about_the_shells": "No symmetry was imposed on the runs. The approximate point group has those of the crystal's operations that keep the nearby atoms within 0.07 Å (0.2 Å in a flexible network, if its bonds match), and the main spins and their couplings within 15%, in HSE06 or on a mesh if one was run. Spins and tensors are averaged over it, since the supercell and its k-point often have less symmetry than the defect. Where they split like nuclei by more than that, the group found is too low. A shell is the nuclei of one element that lie about as far from the defect's middle and whose principal values match within about 5% of the largest, by symmetry or by chance. Its values are their mean, and its place, neighbours and axis are those of one of them. Only the defect's own atoms, those with the most spin and the most strongly coupled are given, and none that lies nearly as close to the defect's image in the next cell. The values are for one frozen structure, whose spin can be gathered on fewer atoms than ESR finds. A real centre that hops or tunnels between like distortions shows their average, and one on another of the host's sites may differ.", "approximate_point_group": "C1", "shells": [{"nucleus": "⁹⁹Tc", "count": 1, "role": "the defect's own and the one with the most spin in HSE06", "place_Å": "0.00 0.00 0.00", "neighbours": "6 O at 1.89 to 2.01 Å", "spin_on_each_atom": {"HSE06": 1.454, "DD-PBE0": 1.409, "r²SCAN": 1.376, "PBEsol": 1.196}, "spin_in_its_sphere_in_HSE06": {"s": 0.006, "p": 0.004, "d": 1.421, "f": 0.001}, "isotropic_a_MHz": {"HSE06": -330, "DD-PBE0": -315, "r²SCAN": -309, "PBEsol": -203}, "core's_part_of_a_in_HSE06_MHz": -77.1, "axial_b_MHz": {"HSE06": 65.9, "DD-PBE0": 63.9, "r²SCAN": 57.8, "PBEsol": 55.4}, "principal_values_in_HSE06_MHz": [-396, -396, -198], "axis_of_b_in_HSE06": "0.01 0.02 1.00", "quadrupole_coupling_eQVzz/h_MHz": {"HSE06": 24.9, "DD-PBE0": 23.3, "r²SCAN": 19.9, "PBEsol": 16.9}, "η_in_HSE06": 0.01}, {"nucleus": "¹⁷O", "count": 2, "place_Å": "1.27 1.40 -0.03", "from_the_nearest_atom_with_the_most_spin_Å": 1.89, "neighbours": "1 Tc at 1.89 Å, 1 Ti at 2.09 Å and 2 Sr at 2.70 to 2.72 Å", "spin_on_each_atom": {"HSE06": 0.07, "DD-PBE0": 0.074, "r²SCAN": 0.071, "PBEsol": 0.082}, "spin_in_its_sphere_in_HSE06": {"s": 0.001, "p": 0.043}, "isotropic_a_MHz": {"HSE06": -1.41, "DD-PBE0": -1.05, "r²SCAN": -3.86, "PBEsol": 0.07}, "core's_part_of_a_in_HSE06_MHz": 3.93, "axial_b_MHz": {"HSE06": -7.84, "DD-PBE0": -7.75, "r²SCAN": -7.48, "PBEsol": -7.12}, "principal_values_in_HSE06_MHz": [-17.1, 8.41, 4.45], "axis_of_b_in_HSE06": "-0.04 -0.02 1.00", "quadrupole_coupling_eQVzz/h_MHz": {"HSE06": 2.58, "DD-PBE0": 2.46, "r²SCAN": 2.37, "PBEsol": 1.97}, "η_in_HSE06": 0.72}, {"nucleus": "¹⁷O", "count": 1, "place_Å": "-1.44 1.28 -0.01", "from_the_nearest_atom_with_the_most_spin_Å": 1.93, "neighbours": "1 Tc at 1.93 Å, 1 Ti at 2.04 Å and 2 Sr at 2.69 Å", "spin_on_each_atom": {"HSE06": 0.06, "DD-PBE0": 0.062, "r²SCAN": 0.06, "PBEsol": 0.067}, "spin_in_its_sphere_in_HSE06": {"p": 0.035}, "isotropic_a_MHz": {"HSE06": -0.93, "DD-PBE0": -0.64, "r²SCAN": -3.08, "PBEsol": 0.41}, "core's_part_of_a_in_HSE06_MHz": 3.2, "axial_b_MHz": {"HSE06": -6.28, "DD-PBE0": -6.19, "r²SCAN": -5.96, "PBEsol": -5.6}, "principal_values_in_HSE06_MHz": [-13.5, 6.82, 3.87], "axis_of_b_in_HSE06": "0.06 0.00 1.00", "quadrupole_coupling_eQVzz/h_MHz": {"HSE06": -2.46, "DD-PBE0": -2.31, "r²SCAN": -2.16, "PBEsol": -1.83}, "η_in_HSE06": 0.82}, {"nucleus": "¹⁷O", "count": 1, "place_Å": "-1.33 -1.41 0.08", "from_the_nearest_atom_with_the_most_spin_Å": 1.94, "neighbours": "1 Tc at 1.94 Å, 1 Ti at 2.02 Å and 2 Sr at 2.69 to 2.74 Å", "spin_on_each_atom": {"HSE06": 0.056, "DD-PBE0": 0.058, "r²SCAN": 0.055, "PBEsol": 0.062}, "spin_in_its_sphere_in_HSE06": {"p": 0.031}, "isotropic_a_MHz": {"HSE06": -0.73, "DD-PBE0": -0.46, "r²SCAN": -2.75, "PBEsol": 0.54}, "core's_part_of_a_in_HSE06_MHz": 2.88, "axial_b_MHz": {"HSE06": -5.75, "DD-PBE0": -5.64, "r²SCAN": -5.41, "PBEsol": -5.06}, "principal_values_in_HSE06_MHz": [-12.2, 6.39, 3.65], "axis_of_b_in_HSE06": "0.06 0.09 0.99", "quadrupole_coupling_eQVzz/h_MHz": {"HSE06": -2.42, "DD-PBE0": -2.27, "r²SCAN": -2.11, "PBEsol": -1.78}, "η_in_HSE06": 0.78}, {"nucleus": "¹⁷O", "count": 1, "place_Å": "-0.03 -0.07 -1.96", "from_the_nearest_atom_with_the_most_spin_Å": 1.97, "neighbours": "1 Tc at 1.97 Å, 1 Ti at 1.99 Å and 2 Sr at 2.69 to 2.70 Å", "spin_on_each_atom": {"HSE06": 0.109, "DD-PBE0": 0.111, "r²SCAN": 0.113, "PBEsol": 0.114}, "spin_in_its_sphere_in_HSE06": {"s": 0.001, "p": 0.07}, "isotropic_a_MHz": {"HSE06": -1.68, "DD-PBE0": -1.12, "r²SCAN": -5.46, "PBEsol": 0.47}, "core's_part_of_a_in_HSE06_MHz": 6.18, "axial_b_MHz": {"HSE06": 4.43, "DD-PBE0": 4.35, "r²SCAN": 3.93, "PBEsol": 3.98}, "principal_values_in_HSE06_MHz": [7.18, -6.55, -5.67], "axis_of_b_in_HSE06": "0.07 0.05 1.00", "quadrupole_coupling_eQVzz/h_MHz": {"HSE06": -3.62, "DD-PBE0": -3.45, "r²SCAN": -3.29, "PBEsol": -2.89}, "η_in_HSE06": 0.01}, {"nucleus": "¹⁷O", "count": 1, "place_Å": "0.00 0.07 2.00", "from_the_nearest_atom_with_the_most_spin_Å": 2.01, "neighbours": "1 Ti at 1.90 Å, 1 Tc at 2.01 Å and 2 Sr at 2.71 to 2.75 Å", "spin_on_each_atom": {"HSE06": 0.071, "DD-PBE0": 0.071, "r²SCAN": 0.072, "PBEsol": 0.069}, "spin_in_its_sphere_in_HSE06": {"p": 0.037}, "isotropic_a_MHz": {"HSE06": 0.74, "DD-PBE0": 0.98, "r²SCAN": -2.12, "PBEsol": 1.92}, "core's_part_of_a_in_HSE06_MHz": 3.32, "axial_b_MHz": {"HSE06": 2.6, "DD-PBE0": 2.47, "r²SCAN": 2.12, "PBEsol": 2.03}, "principal_values_in_HSE06_MHz": [5.93, -1.89, -1.83], "axis_of_b_in_HSE06": "-0.08 0.04 1.00", "quadrupole_coupling_eQVzz/h_MHz": {"HSE06": -3.02, "DD-PBE0": -2.86, "r²SCAN": -2.7, "PBEsol": -2.35}, "η_in_HSE06": 0.07}, {"nucleus": "¹⁷O", "count": 2, "place_Å": "2.74 2.81 -1.92", "from_the_nearest_atom_with_the_most_spin_Å": 4.37, "neighbours": "2 Ti at 1.87 to 2.04 Å and 2 Sr at 2.73 Å", "spin_on_each_atom": {"HSE06": 0.006, "DD-PBE0": 0.007, "r²SCAN": 0.007, "PBEsol": 0.01}, "spin_in_its_sphere_in_HSE06": {"p": 0.004}, "isotropic_a_MHz": {"HSE06": -0.53, "DD-PBE0": -0.52, "r²SCAN": -0.79, "PBEsol": -0.46}, "core's_part_of_a_in_HSE06_MHz": 0.37, "axial_b_MHz": {"HSE06": -0.57, "DD-PBE0": -0.62, "r²SCAN": -0.66, "PBEsol": -0.82}, "principal_values_in_HSE06_MHz": [-1.66, 0.04, 0.03], "axis_of_b_in_HSE06": "0.65 0.62 -0.44", "quadrupole_coupling_eQVzz/h_MHz": {"HSE06": -0.97, "DD-PBE0": -0.84, "r²SCAN": -0.76, "PBEsol": -0.43}, "η_in_HSE06": 0.2}, {"nucleus": "⁴⁷Ti", "count": 1, "place_Å": "0.04 -0.02 3.91", "from_the_nearest_atom_with_the_most_spin_Å": 3.91, "neighbours": "6 O at 1.89 to 2.01 Å", "spin_on_each_atom": {"HSE06": 0.012, "DD-PBE0": 0.017, "r²SCAN": 0.024, "PBEsol": 0.04}, "spin_in_its_sphere_in_HSE06": {"d": 0.012}, "isotropic_a_MHz": {"HSE06": 1.0, "DD-PBE0": 1.06, "r²SCAN": 0.89, "PBEsol": 1.43}, "core's_part_of_a_in_HSE06_MHz": 0.33, "axial_b_MHz": {"HSE06": -0.05, "DD-PBE0": -0.07, "r²SCAN": -0.12, "PBEsol": -0.17}, "principal_values_in_HSE06_MHz": [1.06, 1.06, 0.9], "axis_of_b_in_HSE06": "-0.09 0.13 0.99", "quadrupole_coupling_eQVzz/h_MHz": {"HSE06": -4.2, "DD-PBE0": -4.24, "r²SCAN": -4.08, "PBEsol": -4.54}, "η_in_HSE06": 0.26}], "agreement_between_methods": {"about": "Each is against HSE06. The overlap is 1 − Σ|s − s′|/Σ(|s| + |s′|) over all atoms, and is 1 where their spins are the same. The counts and the mean are over the shells above that have a principal value of 5 MHz or more in HSE06, and the mean is of the changes' sizes, in the principal value whose axis lies nearest to that of HSE06's largest.", "DD-PBE0": {"overlap_of_the_atoms'_spins": 0.98, "shells_with_the_same_sign_of_a": "6 of 6", "same_strongest_shell": true, "mean_change_in_the_largest_principal_value_percent": 3}, "r²SCAN": {"overlap_of_the_atoms'_spins": 0.96, "shells_with_the_same_sign_of_a": "5 of 6", "same_strongest_shell": true, "mean_change_in_the_largest_principal_value_percent": 28}, "PBEsol": {"overlap_of_the_atoms'_spins": 0.87, "shells_with_the_same_sign_of_a": "2 of 6", "same_strongest_shell": true, "mean_change_in_the_largest_principal_value_percent": 19}}, "host_crystal": {"space_group": "I4/mcm", "primitive_cell_Å": ["-5.5178 0.0000 0.0000", "0.0000 -5.5178 0.0000", "2.7589 2.7589 3.9129"], "supercell_matrix": [[-2, 1, 0], [-1, -1, 1], [2, 1, 3]], "nearest_image_Å": 12.3}, "run_times": ["a rough start in PBEsol or PBEsol+U, an HSE06 relaxation, and the couplings in HSE06 and then in the three other methods, in VASP (130 atoms): 6,299 s on 16 vCPUs (Intel Xeon)."]}